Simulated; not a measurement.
{"material": "amorphous Al₅₂Hf₃₂Si₁₆ oxynitride with 10% N", "nominal_atomic_percent": {"Al": 19.57, "Hf": 12.04, "N": 6.24, "O": 56.13, "Si": 6.02}, "how_its_cells_were_made": "The learned potential PET-MAD-S 1.6 cooled 6 melts of about 100 atoms (starting temperature 4000 to 4400 K) at 87 to 98 K/ps, with its pressure corrected to DFT's, to 45% of their starting temperature, and then to 300 K in a few ps. VASP, in r²SCAN+rVV10 without spin, then relaxed each glass's atoms and volume at 0 K. Springs kept the hot anions from pairing. So fast a quench leaves more disorder than a real glass has, and the composition may really crystallise or unmix.", "cell": "Number 1 of 6. One cell's values scatter about the glass's.", "atoms_in_the_cell": {"Al": 20, "Hf": 12, "N": 6, "O": 57, "Si": 6}, "structure": {"method": "A learned potential's quench, last relaxed in r²SCAN+rVV10 by our DFT code.", "cubic_cell_side_angstrom": 10.855, "positions_angstrom": {"Al": [[4.55, 10.66, 4.34], [3.16, 1.01, 6.9], [10.48, 10.52, 3.88], [6.27, 1.3, 6.16], [1.29, 6.7, 8.85], [6.51, 6.87, 6.56], [3.31, 2.53, 3.69], [1.51, 8.26, 3.34], [5.57, 9.81, 7.12], [9.48, 5.96, 6.97], [9.79, 7.43, 4.2], [8.24, 3.56, 2.45], [0.4, 3.74, 0.7], [4.62, 2.96, 8.69], [10.1, 3.01, 7.29], [10.7, 6.34, 1.2], [7.79, 4.1, 5.4], [2.45, 6.61, 5.52], [5.13, 5.25, 4.38], [9.04, 1.23, 1.31]], "Hf": [[8.46, 4.85, 10.73], [2.87, 6.43, 0.67], [1.69, 0.8, 1.94], [0.65, 9.19, 10.41], [1.41, 1.29, 9.34], [8.7, 10.83, 8.89], [8.38, 8.5, 1.72], [6.12, 8.11, 9.69], [6.0, 6.17, 1.12], [8.32, 9.28, 5.85], [0.11, 4.51, 4.18], [0.68, 9.46, 6.63]], "N": [[2.91, 7.37, 2.56], [10.24, 8.98, 4.99], [4.64, 0.25, 6.18], [8.58, 4.27, 7.11], [1.07, 7.18, 0.01], [10.77, 3.03, 5.63]], "O": [[1.84, 8.23, 5.17], [2.17, 4.38, 0.43], [3.3, 2.47, 1.83], [7.6, 3.54, 9.56], [7.16, 10.77, 7.0], [7.09, 2.56, 5.36], [4.67, 9.04, 3.8], [0.63, 0.41, 5.17], [3.33, 1.79, 8.47], [8.21, 8.02, 3.7], [1.78, 0.09, 7.48], [6.51, 5.41, 5.49], [0.04, 7.31, 2.83], [1.41, 2.52, 3.56], [0.43, 2.7, 8.51], [5.57, 6.53, 3.09], [2.96, 6.07, 9.42], [1.16, 9.91, 2.92], [4.35, 4.97, 1.34], [6.21, 0.39, 4.19], [8.73, 0.13, 4.53], [9.4, 3.11, 1.14], [9.92, 9.17, 0.66], [4.28, 4.4, 7.79], [1.76, 5.29, 4.71], [10.43, 4.99, 10.59], [2.71, 6.55, 7.2], [4.59, 7.24, 0.07], [5.03, 9.37, 8.68], [1.03, 8.45, 8.44], [10.72, 10.82, 9.36], [7.76, 9.12, 9.31], [5.37, 6.73, 7.97], [8.74, 4.29, 3.91], [4.48, 3.73, 4.07], [4.14, 6.65, 4.95], [7.0, 6.16, 10.15], [7.98, 10.46, 2.15], [1.96, 10.58, 0.21], [9.64, 9.8, 7.28], [8.77, 1.86, 7.85], [10.03, 6.03, 5.25], [3.35, 0.72, 3.47], [6.14, 2.41, 7.79], [2.63, 2.14, 5.65], [8.47, 0.85, 10.59], [7.17, 4.53, 1.48], [6.26, 8.54, 6.09], [6.64, 8.19, 0.92], [7.8, 1.91, 2.61], [10.83, 5.97, 7.99], [10.43, 0.8, 2.39], [0.98, 2.08, 0.39], [8.92, 6.55, 1.18], [4.52, 3.14, 10.39], [0.28, 4.81, 2.16], [8.24, 7.23, 6.82]], "Si": [[3.61, 3.62, 0.75], [3.91, 5.91, 8.1], [7.6, 0.53, 3.43], [4.29, 7.55, 3.5], [7.66, 3.08, 8.05], [1.08, 1.98, 5.12]]}}, "density": {"method": "The volume that VASP's r²SCAN+rVV10 gave after the learned potential's quench.", "known_error": "It was 4% from the measured density (root mean square) in 45 oxide glasses and dense films.", "g_per_cm3": 4.99}, "thermal_conductivity": {"method": "Calculated by the harmonic theory of Allen and Feldman, in r²SCAN+rVV10 without spin, by our plane-wave PAW DFT code. That relaxed the cell's atoms again at its volume, to 0.003 eV/Å, and found its force constants by perturbation theory, at 500 eV and Γ. They were interpolated to 4×4×4 wavevectors, with the long-ranged forces of the Born charges. A mode's diffusivity sums its couplings to the others by the heat flux, and we gave that sum's delta function a Gaussian's standard deviation of 1.3 meV, which is four spacings of the lower half of the modes. The modes have Bose–Einstein statistics, and the structure is frozen at every temperature. Anharmonicity, the long free paths of sound waves, any electrons' heat and a film's interfaces are left out.", "known_error": "It usually reads low, and it failed its check on films. For about 55 bulk oxide glasses at room temperature, it gave a median 0.8 of the measured value, and 0.65 to 1.1 for eight in ten. About a quarter of those were measured as diffusivities, which we multiplied by our own heat capacities. For 19 oxide and nitride films the median was 0.8 too, but that range was 0.5 to 1.6, and it predicted the changes between one laboratory's films no better than assuming none. In–Zn and In–Ga–Zn oxides read 0.45 to 0.75, and no oxide of Hf or Zr could be checked. Other temperatures are nearly unchecked, and the cold values can be much lower still, as Si₃N₄'s was at 100 K.", "at_300_k_w_per_m_k": 0.835, "along_x_y_and_z_at_300_k_w_per_m_k": [0.871, 0.857, 0.776], "by_temperature_w_per_m_k": {"100 K": 0.369, "150 K": 0.54, "200 K": 0.668, "250 K": 0.764, "300 K": 0.835, "400 K": 0.928, "500 K": 0.982, "600 K": 1.02}}, "dielectric_response": {"method": "Perturbation theory in r²SCAN+rVV10 by our DFT code, on a shifted 2×2×2 mesh, with the ions' part from the harmonic modes at Γ. One soft mode can dominate that part in a cell.", "known_error": "These weren't themselves checked against measurements. In 356 oxide cells both constants were a median 2% above those of a method in VASP, whose static constant erred by about 25% against measured oxides. That one was 1.6 to 1.8 times too high for five of nine films with much La or Zr, and only 0.4 to 0.6 of the four highest measured constants, those of Nb₂O₅, SrTa₂O₆, LaLuO₃ and a bismuth borate.", "electronic_dielectric_constant": 3.23, "static_dielectric_constant": 9.54, "mean_born_charges_e": {"Al": 2.79, "Hf": 4.55, "N": -2.39, "O": -2.03, "Si": 3.26}}, "run_times": ["r²SCAN+rVV10 relaxation, perturbation theory with a field and Allen–Feldman sums in our DFT code (101 atoms): 550 s on 16 vCPUs (AMD EPYC)."]}